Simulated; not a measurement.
{"formula": "CeAc2PaN4", "space_group": "P2/m", "property": "relaxed structure and formation energy", "method": {"name": "r²SCAN", "program": "dft", "known_error": "On compounds of Pa to Cm in our tests, with or without rVV10, it missed over 50 measured formation enthalpies by 0.07 to 0.08 eV per atom and 147 volumes by 2.2% on average."}, "notes": ["A learned potential took the relaxation's first steps, and DFT finished it. No distortion of lower symmetry was looked for, except any that an order of spins or orbitals brings, so the crystal may be unstable against one.", "The values with spin–orbit coupling rest on a further run, with no atom moved and the spins started along c. All the others leave it out. With Pa to Cm we haven't tested the coupling's effect on the formation energy against measurement, and it can differ much between functionals and between programs.", "The hull is built from a list of measured and predicted phases of these elements, in the same method. Most of those were relaxed by a learned potential and then loosely by DFT, which in a few left the potential's cell as it was.", "In our tests the cohesive energies of Th to Cm missed by up to 1 eV per atom.", "The states at the Fermi level are averaged over about 0.1 eV.", "A label such as Ac1 counts that element's sites, in the structure's order.", "The formation energy is relative to fcc Ce, fcc Ac, tetragonal Pa and N₂ molecules.", "Our list of phases has no other structure of this formula, so none was compared.", "Few compounds of Pa have been made, so a missing competing phase is likelier than usual.", "r²SCAN leaves the 4f electron of trivalent Ce at the Fermi level, which can make an insulator a metal. A partly filled 4f shell has several states in r²SCAN, and a calculation can end in one that is up to 0.1 eV per atom above the lowest.", "Actinium and protactinium have no stable isotopes, so this crystal is radioactive.", "DFT can miss strong correlation in the 5f bands of protactinium, so the real states at the Fermi level may be quite different.", "r²SCAN can give a metal moments that are too large, or that the real one lacks, and can choose the wrong order.", "The moment on Ce is the spin alone, without the orbital moment, which opposes the spin and is usually larger."], "structure": {"cell": {"a": 6.346, "b": 3.667, "c": 6.507, "beta": 108.79}, "sites": [["Ce", "1a", 0, 0, 0], ["Ac", "1f", 0, 0.5, 0.5], ["Ac", "1g", 0.5, 0, 0.5], ["Pa", "1e", 0.5, 0.5, 0], ["N", "2m", 0.2838, 0, 0.803], ["N", "2n", 0.2553, 0.5, 0.2017]], "relaxed_in": "r²SCAN", "before_relaxation": {"source": "a calculated one from the Alexandria database", "space_group": "P2/m", "cell": {"a": 6.336, "b": 3.665, "c": 6.516, "beta": 108.83}, "sites": [["Ce", "1a", 0, 0, 0], ["Ac", "1f", 0, 0.5, 0.5], ["Ac", "1g", 0.5, 0, 0.5], ["Pa", "1e", 0.5, 0.5, 0], ["N", "2m", 0.2815, 0, 0.8051], ["N", "2n", 0.2495, 0.5, 0.1983]]}}, "values": {"formation_energy_eV_per_atom": -1.564, "energy_above_hull_meV_per_atom": 5, "cohesive_energy_eV_per_atom": 6.13, "band_gap_eV": 0.0, "states_at_fermi_level_per_eV_per_atom": 0.42, "unenhanced_sommerfeld_coefficient_mJ_per_K2_per_mol_of_atoms": 0.99, "density_g_per_cm3": 10.21, "volume_Å3_per_atom": 17.92, "magnetic_order": "antiferromagnetic", "kind_of_order_is_decided_in_this_method": true, "net_moment_μB_per_formula_unit": 0.0, "formation_energy_with_spin_orbit_eV_per_atom": -1.573, "band_gap_with_spin_orbit_eV": 0.0, "states_at_fermi_level_with_spin_orbit_per_eV_per_atom": 0.43, "dimensions_of_bonding": 3, "is_polar": false, "nearest_neighbours_Å": {"Pa–N": 2.33, "Ce–N": 2.52, "Ac–N": 2.74}, "neighbours": {"Ce": "6 N at 2.52 Å, 4 Pa at 3.66 Å, 2 Ce at 3.67 Å and 6 Ac (4 at 3.73 and 2 at 3.74 Å) [CeN₆ octahedron, angles 80 to 100°]", "Ac1": "6 N (4 at 2.86 and 2 at 2.90 Å), 6 Ac (4 at 3.66 and 2 at 3.67 Å), 4 Ce at 3.73 Å and 2 Pa at 3.74 Å [AcN₆ octahedron, angles 80 to 100°]", "Ac2": "6 N (2 at 2.74 and 4 at 2.76 Å), 6 Ac (4 at 3.66 and 2 at 3.67 Å), 4 Pa at 3.73 Å and 2 Ce at 3.74 Å [AcN₆ octahedron, angles 78 to 102°]", "Pa": "6 N (2 at 2.33 and 4 at 2.40 Å), 4 Ce at 3.66 Å, 2 Pa at 3.67 Å and 6 Ac (4 at 3.73 and 2 at 3.74 Å) [PaN₆ octahedron, angles 80 to 100°]", "N1": "2 Pa at 2.40 Å, 1 Ce at 2.52 Å and 3 Ac (1 at 2.74 and 2 at 2.86 Å)", "N2": "1 Pa at 2.33 Å, 2 Ce at 2.52 Å and 3 Ac (2 at 2.76 and 1 at 2.90 Å)"}, "lowest_mixture_of_other_formulas": [{"formula": "Ac5PaN6", "space_group": "C2/m", "share_of_atoms": 0.562, "formation_energy_eV_per_atom": -1.428, "structure_is_from": "OQMD"}, {"formula": "Ce2PaN3", "space_group": "Fddd", "share_of_atoms": 0.375, "formation_energy_eV_per_atom": -1.775, "structure_is_by_analogy": true}, {"formula": "AcPaN2", "space_group": "R-3m", "share_of_atoms": 0.062, "formation_energy_eV_per_atom": -1.617, "structure_is_from": "OQMD"}], "energy_above_that_mixture_meV_per_atom": 5}, "notes_on_the_results": {"notes": ["Through its 6 N, Ce shares edges with 2 Ce, 6 Ac and 4 Pa, and corners with 6 Ac. Through its 6 N, Ac1 shares edges with 4 Ce, 6 Ac and 2 Pa, and corners with 6 Pa. Through its 6 N, Ac2 shares edges with 2 Ce, 6 Ac and 4 Pa, and corners with 6 Ce. Through its 6 N, Pa shares edges with 4 Ce, 6 Ac and 2 Pa, and corners with 6 Ac."]}, "run_times": {"relaxation_and_ground_state": ["The learned potential PET-MAD, first guess at the structure, which DFT may not use (8 atoms): 9 s on 4 vCPUs (Intel Xeon).", "r²SCAN single point, 9 runs (8 atoms): from 34 s (60 k-points, spin-polarised) to 2.4 min (240 k-points, spin-polarised, light settings) on 4 vCPUs (Intel Xeon), summing to 17 min.", "r²SCAN single point, 11 runs (spin-polarised): from 32 s (16 atoms, 120 k-points, light settings) to 2.8 min (32 atoms, 63 k-points, light settings) on 16 vCPUs (Intel Xeon), summing to 13 min.", "r²SCAN relaxation, 2 runs (8 atoms, spin-polarised): 2.7 min (616 k-points, 4 steps) and 3.1 min (250 k-points, 8 steps) on 16 vCPUs (Intel Xeon).", "r²SCAN single point with band energies (16 atoms, 300 k-points, bands at 241 k-points, spin-polarised): 4.1 min on 16 vCPUs (Intel Xeon).", "r²SCAN single point with density of states (16 atoms, 72 k-points, 576-point k-mesh for the density of states, spin-polarised): 66 s on 16 vCPUs (Intel Xeon).", "r²SCAN+SOC single point with density of states (16 atoms, 72 k-points, 576-point k-mesh for the density of states): 18 min on 16 vCPUs (Intel Xeon).", "Together these used 12 vCPU-hours."]}}